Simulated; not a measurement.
{"formula": "LiI", "space_group": "Fm-3m", "property": "the electronic and static permittivities, Born charges and optical vibrations at Γ", "method": {"name": "a repeat of the dielectric response, starting from the crystal as relaxed in r²SCAN+rVV10", "program": "VASP 6.6.1", "run_in": "r²SCAN+rVV10", "the_first_calculation_was_run_in": "r²SCAN+rVV10", "as_run": ["VASP calculated the response to a field from finite fields, and the vibrations at Γ from displacements in r²SCAN+rVV10, for the crystal as our DFT code relaxed it."], "by_quantity": ["birefringence: r²SCAN+rVV10, of the electrons alone, at long wavelengths; in size", "refractive index: r²SCAN+rVV10, of the electrons alone, at long wavelengths"], "the_first_calculation_in_general": "Perturbation theory gives the electronic permittivity and, except in most magnets, the Born charges. Where it can't take the ground state's functional, another stands in. Harmonic vibrations give the ions' part. Against measurements, r²SCAN's electronic permittivity was typically 5% off (HSE06's 2%), at worst 31% high or 66% low, and the top frequency 3%. Across 120 crystals, r²SCAN's static permittivity was typically 4% off below 20, and 21% above. Our DFT code gives the electrons' response and force constants. A repeat uses VASP. Our own scripts take slopes where runs give only forces or Berry phases, impose symmetry and sum rules, find the modes, and apply Gonze and Lee's formulas.", "caveats": ["VASP's response to a field is on a fixed k-mesh, and unlike our DFT code's has no test of its own error."]}, "notes": ["VASP calculated the response to a field from finite fields, and the vibrations at Γ from displacements in r²SCAN+rVV10, for the crystal as our DFT code relaxed it.", "VASP's response to a field is on a fixed k-mesh, and unlike our DFT code's has no test of its own error. We set its finite fields up to 2.5 times as strong as those from which VASP warns of tunnelling."], "structure": {"cell": {"a": 5.964}, "sites": [["Li", "4a", 0, 0, 0], ["I", "4b", 0.5, 0.5, 0.5]], "relaxed_in": "r²SCAN+rVV10", "starting_structure": "a measured one from the Crystallography Open Database"}, "values": {"electronic_permittivity": 3.87, "static_permittivity": 13.7, "refractive_index": 1.967, "birefringence": 0, "lowest_optical_vibration_at_Γ_in_cm⁻¹": 153, "highest_vibration_at_Γ_without_the_longitudinal_shift_in_cm⁻¹": 153, "highest_vibration_at_Γ_with_the_longitudinal_shift_in_cm⁻¹": 289}, "notes_on_the_results": {"notes": ["Electronic permittivity ε∞, with the ions held: 3.87. Well below the gap and above the vibrations, the mean gives a refractive index of 1.967.", "Born charges in e, as means over directions: Li +1.28, I −1.28.", "Static permittivity, with the ions free and the cell held: 13.7. The ions' part comes from the vibration at 153 cm⁻¹, whose kinetic energy is 95% Li.", "Optical vibrations at Γ, without the longitudinal shift, in cm⁻¹: 153* (×3). Those marked * are infrared-active. With the field that a long polar wave brings, the highest frequency in any direction is 289 cm⁻¹."]}, "run_times": {"this_calculation": ["VASP, r²SCAN+rVV10 finite-field permittivity and Born charges with their ground state (2 atoms, 5×5×5 k-mesh): 6.0 min on 16 vCPUs (Intel Xeon).", "VASP, r²SCAN+rVV10 forces in one displaced cell for Γ phonons, 4 runs (2 atoms, 6×6×6 k-mesh): 39 to 60 s each on 16 vCPUs (AMD EPYC), summing to 3.0 min.", "Together these used 2.4 vCPU-hours."]}}